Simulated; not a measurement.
{"formula": "Ac2SeO6", "space_group": "Fm-3m", "property": "spin–orbit splittings at the band edges", "method": {"name": "r²SCAN with spin–orbit coupling", "program": "dft", "known_error": "In our tests on 11 semiconductors with no atom heavier than tellurium, r²SCAN's split-off energies were typically 5% under the measured ones (in Carrier and Wei, arXiv:cond-mat/0403409), while its gaps are usually too narrow, and its spin splittings have had only one test against measurement (Sakano et al., arXiv:1205.3005)."}, "notes": ["The bands, and so the gap, were made self-consistent with spin–orbit coupling, with no atom moved.", "The crystal has an inversion, which with time reversal keeps every level twofold, so no band's spins are split.", "The remaining notes are on the crystal's structure and ground state.", "The gap in r²SCAN is typically 20 to 30% too narrow, by our tests."], "caution": "The crystal's structure or ground state is in some doubt; see the notes after the results.", "values": {"r²SCAN_gap_without_the_coupling_eV": 3.47, "r²SCAN_gap_with_the_coupling_eV": 3.47, "valence_top_at": "Γ", "conduction_bottom_at": "Γ", "valence_spin_splitting_meV": 0, "valence_spin_splitting_coefficient_α_eV_Å": 0, "conduction_spin_splitting_meV": 0, "conduction_spin_splitting_coefficient_α_eV_Å": 0}, "structure": {"cell": {"a": 7.849}, "sites": [["Ac", "8c", 0.25, 0.25, 0.25], ["Se", "4a", 0, 0, 0], ["O", "24e", 0.2291, 0, 0]], "relaxed_in": "r²SCAN", "starting_structure": "a calculated one from the Alexandria database"}, "ground_state": {"method": "r²SCAN", "program": "dft", "energy_above_hull_meV_per_atom": 37, "magnetic_order": "none"}, "notes_on_the_results": {"notes": ["Without the coupling, neither edge is a threefold level that lies clear of the other bands, so no split-off energy is given.", "The remaining notes are on the crystal's structure and ground state.", "The crystal's relaxation began in space group C2/m with 9 atoms in the primitive cell, and ended within 0.03 Å of the higher symmetry of space group Fm-3m.", "The crystal lies 37 meV per atom above another structure of this formula, one built by analogy with a form of La₂SO₆, in space group C2/c."]}, "run_times": {"this_property": ["r²SCAN+SOC single point with band energies (9 atoms, 4×4×4 k-mesh, with a search for the band edges over many further k-points): 31 s on 16 vCPUs (Intel Xeon)."]}}